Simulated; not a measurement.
{"property": "how strain changes a hop's barrier", "host": "3C-SiC", "formula": "SiC", "defect": "an interstitial Fe", "symbol": "Fe_i", "method": "Plane-wave PAW DFT, in a supercell of 256 sites with one k-point away from Γ, Gaussian smearing of 0.01 eV and no symmetry, at 0 K and without vibrations, dispersion or spin–orbit coupling. The starts are the lowest form and the highest saddle of the lowest path for long-range travel that a search with elastic bands had found in r²SCAN, without strain and with an older build. r²SCAN relaxed the atoms to 0.005 eV/Å without strain, and to 0.01 at each strain of the series. The saddle, to twice those forces, came from a minimum-mode search that tested its curvature and order once but not its ends, and was mostly followed by relaxations across that mode and our own Newton steps along it. HSE06 and PBEsol each moved the atoms again, without strain. Each method has its own lattice and elastic constants, and its cutoff's middle is 570 eV in r²SCAN, 390 eV in HSE06 and 390 eV in PBEsol. Each relaxed cell was searched for lower electronic states, with an open shell's net spin held. A strained one starts from the unstrained structure and magnetic order, so another form may come lower under strain. Dipoles come from the stress less the perfect supercell's, averaged over the defect's own symmetry. Charged formation energies have Kumagai and Oba's correction, with r²SCAN's static permittivity and its slope in the strain. Their dipoles take the band edge's own slope, in place of the program's estimated offset. A barrier is a plain difference of energies.", "known_error": "This kind missed its check against measurements. The main methods missed five measured migration volumes, all small, by 93% of their mean size on average. Only one was in a host with a gap, germanium, where r²SCAN has the right sign but over twice the size. No saddle's anisotropy was checked. A migration volume can depend on the supercell's size, mostly in oxides and Ge. In r²SCAN a larger supercell changed 13 of 77 migration volumes by over 10% and 0.5 Å³, with a median of 19% among those. Ten of them were among the 32 in oxides, and two among the five in Ge.", "definitions": "Strain and stress are positive in tension. The conventional cell's a lies along x and its b in the plane of x and y, and tensors are listed as xx, yy, zz, yz, xz and xy. The elastic dipole is minus the formation energy's slope in the strain, with the atoms' chemical potentials fixed. The relaxation volume is that energy's slope in the pressure, where 1 Å³ is 6.24 meV/GPa. It's the crystal's change of volume at a fixed number of sites. An atom's listed neighbours are only its nearest, and may leave out bonds that are over about a tenth longer. A charged defect's values depend on where its electrons go, and have the Fermi level tied to the valence band's top unless they name the conduction band. Where a strain splits either edge, dipoles and slopes take its mean. The barrier is the saddle's energy over the lowest form's, which needn't lie beside it, and leaves out the defect's formation. The migration dipole is the saddle's less the mean over the lowest form's orientations, and a positive migration volume means that pressure raises the barrier. Under biaxial strain the crystal is a film on the named plane with a free face, and under uniaxial stress a bar along the named direction with free sides, both by linear elasticity. Slopes are for the printed orientation under each equivalent plane or direction. The series takes at each sign the one that lowers the energy most, as if the defect could turn, and does so for the form and the saddle separately, so it gives the easiest copy of this hop, which needn't be enough for long-range travel. The barrier's slopes hold only while a strain splits the lowest form's orientations by less than kT.", "notes": ["By the search, a change of spin on the way could lower the barrier.", "This charge needn't be the stable one at a given Fermi level.", "In r²SCAN the search for lower electronic states lowered the saddle by 0.51 eV, and the values are for that lower state."], "host_crystal": {"space_group": "F-43m", "a_b_c_Å": {"r²SCAN": [4.357, 4.357, 4.357], "HSE06": [4.349, 4.349, 4.349], "PBEsol": [4.356, 4.356, 4.356]}, "volume_per_atom_Å3": {"r²SCAN": 10.34, "HSE06": 10.28, "PBEsol": 10.33}, "bulk_modulus_GPa": {"r²SCAN": 226, "HSE06": 232, "PBEsol": 221}, "elastic_constants_in_r²SCAN_GPa": {"C11": 413, "C12": 133, "C44": 260}, "band_gap_eV": {"r²SCAN": 1.72, "HSE06": 2.22, "PBEsol": 1.24}, "gap_under_pressure_meV_per_GPa": {"r²SCAN": -2.8, "HSE06": -2.6, "PBEsol": -4.0}}, "lowest_form": {"charge": 2, "net_spin_μB": 0, "structure_in_r²SCAN": {"point_group_within_0.04_Å": "-43m", "in_words": "One Fe lies between the sites, with 4 Si at 2.09 Å and 6 C at 2.15 Å.", "nearest_atoms_Å": ["Fe 0.00 0.00 0.00", "Si -1.21 -1.21 1.21", "Si 1.21 1.21 1.21", "Si 1.21 -1.21 -1.21", "Si -1.21 1.21 -1.21", "C 0.00 0.00 2.15", "C 0.00 0.00 -2.15", "C 0.00 -2.15 0.00", "C 2.15 0.00 0.00", "C -2.15 0.00 0.00", "C 0.00 2.15 0.00"]}, "Bader_charges_and_volumes_in_r²SCAN": "Fe +0.22 e and 8.7 Å³; the perfect host's C -2.89 e and 16.5 Å³; the perfect host's Si +2.89 e and 4.2 Å³", "elastic_dipole_eV": {"r²SCAN": [9.1, 9.1, 9.1, 0.0, 0.0, 0.0], "HSE06": [8.4, 8.4, 8.4, 0.0, 0.0, 0.0], "PBEsol": [8.3, 8.3, 8.3, 0.0, 0.0, 0.0]}, "relaxation_volume_Å3": {"r²SCAN": 6.4, "HSE06": 5.8, "PBEsol": 6.0}, "relaxation_volume_with_the_Fermi_level_at_the_conduction_band_Å3": {"r²SCAN": 5.5, "HSE06": 4.9, "PBEsol": 4.7}}, "saddle": {"charge": 2, "net_spin_μB": 4, "structure_in_r²SCAN": {"point_group_within_0.04_Å": "1", "in_words": "One Fe lies between the sites, with 1 C at 1.81 Å, 2 C at 1.99 to 2.08 Å and 3 Si at 2.06 to 2.24 Å. One Si has 3 C at 1.76 to 1.97 Å and 1 Fe at 2.06 Å, and lies 0.54 Å from a site of Si, which in the perfect crystal has 4 neighbours at a mean 1.89 Å. The host's other largest moves are Si by 0.34 Å. The largest moments, in μB, are 2.71 on Fe and 0.29 on C.", "nearest_atoms_Å": ["Si -0.12 0.91 -0.47", "Fe 0.12 -0.91 0.47", "C -1.42 1.71 -1.34", "C -1.55 -0.71 1.13", "C 0.85 1.63 0.93", "C 0.89 -0.55 -1.33", "C 0.84 -2.80 0.98", "Si -0.31 -1.85 2.33", "Si 2.10 -1.73 -0.18"]}, "Bader_charges_and_volumes_in_r²SCAN": "Fe +0.32 e and 9.6 Å³; Si +2.71 e and 4.8 Å³", "elastic_dipole_eV": {"r²SCAN": [20.3, 20.0, 21.4, -9.8, -6.6, -0.2], "HSE06": [20.9, 19.9, 21.2, -9.6, -6.8, -0.7], "PBEsol": [18.6, 18.4, 19.9, -8.9, -6.2, -0.6]}, "relaxation_volume_Å3": {"r²SCAN": 14.6, "HSE06": 14.2, "PBEsol": 13.7}, "relaxation_volume_with_the_Fermi_level_at_the_conduction_band_Å3": {"r²SCAN": 13.7, "HSE06": 13.4, "PBEsol": 12.5}}, "hop": {"largest_moves_between_its_ends": "Fe by (1.3, 0.8, 0.8) Å", "barrier_eV": {"r²SCAN": 2.74, "HSE06": 2.58, "PBEsol": 3.06}, "migration_dipole_eV": {"r²SCAN": [11.2, 10.9, 12.3, -9.8, -6.6, -0.2], "HSE06": [12.5, 11.5, 12.8, -9.6, -6.8, -0.7], "PBEsol": [10.4, 10.2, 11.7, -8.9, -6.2, -0.6]}, "migration_volume_Å3": {"r²SCAN": 8.1, "HSE06": 8.5, "PBEsol": 7.8}, "slopes_of_the_barrier": {"meV_per_%_of_biaxial_strain": {"(0 0 1)": {"r²SCAN": -142, "HSE06": -154, "PBEsol": -123}, "(0 1 0)": {"r²SCAN": -165, "HSE06": -176, "PBEsol": -149}, "(1 0 0)": {"r²SCAN": -160, "HSE06": -159, "PBEsol": -146}}, "meV_per_%_of_strain_under_uniaxial_stress": {"[1 1 0]": {"r²SCAN": -74, "HSE06": -75, "PBEsol": -60}, "[1 -1 0]": {"r²SCAN": -77, "HSE06": -89, "PBEsol": -71}, "[1 0 -1]": {"r²SCAN": -150, "HSE06": -157, "PBEsol": -137}, "[0 1 1]": {"r²SCAN": 7, "HSE06": 7, "PBEsol": 6}, "[0 1 -1]": {"r²SCAN": -176, "HSE06": -174, "PBEsol": -161}, "[1 0 1]": {"r²SCAN": -25, "HSE06": -29, "PBEsol": -21}}}, "classical_rates_with_an_assumed_prefactor_of_1e13_per_s": {"at_400_°C": {"log10_of_hops_per_s": {"r²SCAN": -7.5, "HSE06": -6.3, "PBEsol": -9.9}, "factor_at_1_GPa_of_pressure": {"r²SCAN": 0.42, "HSE06": 0.4, "PBEsol": 0.43}, "range_of_the_methods_in_decades": 3.6}, "at_1000_°C": {"log10_of_hops_per_s": {"r²SCAN": 2.2, "HSE06": 2.8, "PBEsol": 0.9}, "factor_at_1_GPa_of_pressure": {"r²SCAN": 0.63, "HSE06": 0.62, "PBEsol": 0.64}, "range_of_the_methods_in_decades": 1.9}}}, "agreement_of_the_methods": "Each of the defect's volumes and slopes has 3 methods. Of the 13 that aren't close to zero, they agree on every sign, and their range is a median 13% of the largest size.", "series_in_r²SCAN": {"hydrostatic_pressure": {"volume_change_%": [-1.5, 0.0, 1.5], "pressure_GPa": [3.51, 0.0, -3.29], "lowest_form": {"mean_distance_from_Fe_to_its_4_nearest_Si_Å": [2.084, 2.091, 2.099]}, "saddle": {"mean_distance_from_Fe_to_its_2_nearest_C_Å": [1.891, 1.899, 1.907]}, "barrier_eV": [2.91, 2.736, 2.565]}, "biaxial_strain_on_(0 0 1)_unless_another_is_named": {"strain_%": [-2.0, -1.0, 0.0, 1.0, 2.0], "stress_GPa": [-9.86, -4.76, 0.0, 4.44, 8.6], "volume_change_per_unit_strain": 1.35, "lowest_form": {"mean_distance_from_Fe_to_its_4_nearest_Si_Å": [2.077, 2.084, 2.091, 2.098, 2.105]}, "saddle": {"plane": ["(0 0 1)", "(0 0 1)", null, "(0 1 0)", "(0 1 0)"], "mean_distance_from_Fe_to_its_2_nearest_C_Å": [1.89, 1.894, 1.899, 1.912, 1.925]}, "barrier_eV": [2.986, 2.87, 2.736, 2.566, 2.388]}, "uniaxial_stress_along_[1 1 0]_unless_another_is_named": {"strain_%": [-1.0, 0.0, 1.0], "stress_GPa": [-5.02, 0.0, 4.75], "volume_change_per_unit_strain": 0.72, "lowest_form": {"mean_distance_from_Fe_to_its_4_nearest_Si_Å": [2.088, 2.091, 2.095]}, "saddle": {"direction": ["[0 1 1]", null, "[0 1 -1]"], "mean_distance_from_Fe_to_its_2_nearest_C_Å": [1.897, 1.899, 1.903]}, "barrier_eV": [2.724, 2.736, 2.559]}}, "run_times": ["r²SCAN relaxation and search for lower states of the perfect supercell, in the DFT code (256 atoms): 160 s on 8 vCPUs (AMD EPYC).", "r²SCAN relaxation and search for lower states, in the DFT code (257 atoms): 502 s on 8 vCPUs (AMD EPYC).", "r²SCAN relaxations and searches for lower states under strain of the perfect supercell, in the DFT code, 6 runs (256 atoms): 246 to 801 s each on 8 vCPUs (AMD EPYC).", "r²SCAN relaxations and searches for lower states under strain, in the DFT code (257 atoms): 3,738 s on 8 vCPUs (AMD EPYC 9755).", "r²SCAN saddle search and search for lower states, in the DFT code (257 atoms): 9,448 s on 8 vCPUs (Intel Xeon).", "r²SCAN saddle searches and searches for lower states under strain, in the DFT code (257 atoms): 7,952 s on 8 vCPUs (AMD EPYC).", "HSE06 relaxation and search for lower states of the perfect supercell, in the DFT code (256 atoms): 32 s on one H200.", "HSE06 relaxation and search for lower states, in the DFT code (257 atoms): 40 s on one H100.", "HSE06 saddle search and search for lower states, in the DFT code (257 atoms): 271 s on one H100.", "PBEsol relaxation and search for lower states of the perfect supercell, in the DFT code (256 atoms): 73 s on 8 vCPUs (AMD EPYC).", "PBEsol relaxation and search for lower states, in the DFT code (257 atoms): 140 s on 8 vCPUs (AMD EPYC 9755).", "PBEsol saddle search and search for lower states, in the DFT code (257 atoms): 288 s on 8 vCPUs (AMD EPYC 9755)."]}